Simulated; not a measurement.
{"formula": "YMg8Zn4", "space_group": "I4/mmm", "property": "plasma frequency and Fermi velocity", "method": {"name": "r²SCAN", "program": "The DFT code and BoltzTraP2 26.3.1", "known_error": "In our tests on 28 metals, its plasma frequencies missed the measured ones by 13% in the median and were mostly too high, most of all in the magnets Fe and FeSn, at 1.7 and 2.6 times the measured."}, "notes": ["BoltzTraP2 interpolated the bands from 1503 irreducible k-points. The sums over the Fermi surface are at 300 K, without spin–orbit coupling. The plasma frequency is Drude's, unscreened. All electrons are taken to have one mean free path λ, which isn't calculated. Correlations that make electrons heavier are left out."], "values": {"plasma_frequency_eV": 4.77, "rms_fermi_velocity_1e5_m_per_s": 7.55, "resistivity_times_mean_free_path_1e-16_ohm_m2": 17.7, "lowest_plasma_frequency_eV": 4.14, "highest_plasma_frequency_eV": 5.84, "resistivity_times_mean_free_path_along_best_axis_1e-16_ohm_m2": 12.9, "resistivity_times_mean_free_path_along_worst_axis_1e-16_ohm_m2": 21.7}, "structure": {"cell": {"a": 9.681, "c": 5.472}, "sites": [["Y", "2a", 0, 0, 0], ["Mg", "8i", 0.3463, 0, 0], ["Mg", "8j", 0.2863, 0.5, 0], ["Zn", "8f", 0.25, 0.25, 0.25]], "relaxed_in": "r²SCAN", "starting_structure": "a calculated one from the Alexandria database"}, "ground_state": {"method": "r²SCAN", "program": "dft", "energy_above_hull_meV_per_atom": 7, "magnetic_order": "none"}, "notes_on_the_results": {"notes": ["The plasma frequency is 4.14 eV in the ab plane and 5.84 along c, with a root mean square of 4.77. On their own k-mesh, these sums have 0.30 states per eV and atom at the Fermi level.", "The resistivity times λ is 21.7 × 10⁻¹⁶ Ω m² in the ab plane and 12.9 along c, with a harmonic mean of 17.7."]}, "run_times": {"this_property": ["r²SCAN single point with band energies (13 atoms, 160 k-points, bands at 42 k-points): 17 s on 4 vCPUs (AMD EPYC).", "r²SCAN single point with band energies, 8 runs (13 atoms, 160 k-points): from 11 s (bands at 94 k-points) to 48 s (bands at 1,503 k-points) on 16 vCPUs (AMD EPYC), summing to 2.7 min.", "BoltzTraP2, band interpolation and Boltzmann transport, 5 runs (13 atoms, 6 bands): from 8 s (42 irreducible k-points) to 20 s (1,503 irreducible k-points) on 4 vCPUs (AMD EPYC), summing to 62 s.", "Together these used 49 vCPU-minutes."]}}